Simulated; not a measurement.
{"material": "amorphous Hf₅₃Zr₄₇ oxynitride with 13% N", "family": "amorphous high-κ oxides", "design": {"base": "Zr", "second": "Hf", "second_percent": 53, "third": null, "third_percent": 0, "fourth": null, "fourth_percent": 0, "nitrogen": 13}, "nominal_atomic_percent": {"Hf": 18.42, "N": 8.48, "O": 56.77, "Zr": 16.33}, "method": "One cell of this glass, which learned potentials quenched from the melt and DFT then relaxed. One cell's values scatter about the glass's. Springs kept the hot anions from pairing. So fast a quench leaves more disorder than a real glass has, and the composition may really crystallise or unmix. VASP then calculated the cells in r²SCAN+rVV10 at one k-point, without spin. A learned potential proposes how the ions follow a strain or a field, and directions in which it slides are pinned. That can leave one cell's modulus a fifth too high. The moduli are Voigt's averages, an upper bound. Neighbours are counted within 1.32 times the cation's usual distance to its three nearest anions, and their means are over the cations. The mean bond length averages each kind of bond's median. The formation energy is from the elements' crystals and molecules, with no correction. The electrons' responses are plain r²SCAN's. The spectrum is of independent electrons on a finer mesh, with the empty bands raised by HSE06's shift. Tauc's line is fitted where α is 30,000 to 200,000 per cm, and no gap is given where it ends well below the cells' lowest transitions. The index is at 633 nm, from ε∞ in a finite field, with that spectrum's dispersion.", "check_against_measurements": {"summary": "Against measurements on dense films and bulk glasses of oxides and oxynitrides, this method's mean error, and its root-mean-square error in a change, were: density 1% low and 5% (45 cases); Young's modulus 18% low and 21% (29 cases); index 1% high and 3% (34 cases); dielectric constant κ 3% low and 37% (76 cases); Tauc gap 13% low and 23% (31 cases, and 1 with no value). Over amorphous materials of all sorts, they were 1% high and 2% for 50 bond lengths, and 1% high and 13% for 53 coordination numbers. No formation energy or thermal conductivity was compared.", "properties": {"density": {"bar": "met", "least_change_taken_as_resolved": "12%"}, "Young's modulus": {"bar": "missed, with an error in a change of 21% (23% among films), against a bar of 11% and 64% for predicting no change", "least_change_taken_as_resolved": "26%"}, "refractive index": {"bar": "missed, with an error in a change of 4.1% among films, against a bar of 3.5% and 19% for predicting no change", "least_change_taken_as_resolved": "7%"}, "dielectric constant κ": {"bar": "missed, with an error in a change of 37% (45% among films), against a bar of 15% and 90% for predicting no change", "least_change_taken_as_resolved": "57%"}, "Tauc gap": {"bar": "missed, with an error in a change of 23%, against a bar of 9% and 39% for predicting no change", "least_change_taken_as_resolved": "26%"}, "mean bond length": {"bar": "missed, with an error in a change of 2.7% among films, against a bar of 2% and 22% for predicting no change", "least_change_taken_as_resolved": "4%"}, "mean coordination number": {"bar": "missed, with an error in a change of 13% (15% among films), against a bar of 10% and 69% for predicting no change", "least_change_taken_as_resolved": "17%"}}}, "known_limit": "In the comparison with measurements, five of nine films with much La or Zr had a calculated κ of 1.6 to 1.8 times the measured one, though two of LaLuO₃ had a third too little. So a rise in κ that comes from adding either may not be real.", "atoms_in_the_cell": {"Hf": 18, "N": 8, "O": 56, "Zr": 16}, "density_g_per_cm3": 7.897, "youngs_modulus_gpa": 143.629, "mean_coordination": 6.294, "mean_bond_length_angstrom": 2.118, "formation_energy_ev_per_atom": -3.428, "bulk_modulus_gpa": 137.115, "shear_modulus_gpa": 54.183, "failures": [], "structure_from_the_learned_potential": {"cubic_cell_side_angstrom": 10.643, "positions_angstrom": {"Hf": [[2.202, 9.89, 5.65], [4.984, 7.956, 0.342], [4.844, 1.457, 4.23], [9.294, 2.867, 1.583], [6.965, 9.557, 4.247], [3.64, 1.909, 8.62], [4.966, 7.018, 3.77], [5.475, 0.66, 0.984], [3.045, 6.938, 6.182], [7.776, 5.572, 10.038], [0.099, 7.088, 7.32], [2.601, 4.23, 4.242], [8.364, 7.802, 1.972], [10.599, 2.585, 4.445], [3.341, 5.135, 8.847], [2.551, 2.351, 1.444], [8.831, 4.279, 7.21], [8.05, 9.26, 9.331]], "N": [[3.123, 8.739, 7.185], [10.0, 2.702, 8.07], [8.447, 0.341, 8.113], [3.36, 8.313, 4.481], [4.01, 5.57, 4.961], [8.7, 3.763, 10.38], [3.907, 7.266, 2.013], [0.802, 0.19, 9.535]], "O": [[9.476, 9.019, 0.285], [6.259, 2.74, 5.165], [0.819, 4.331, 5.153], [0.899, 7.948, 9.037], [8.998, 7.904, 8.115], [8.471, 6.345, 3.473], [1.912, 5.955, 7.622], [8.838, 3.25, 5.431], [5.983, 8.025, 5.403], [6.022, 5.456, 0.273], [4.524, 6.045, 7.442], [10.071, 5.432, 8.529], [4.522, 2.04, 2.266], [1.605, 5.628, 2.953], [9.964, 1.422, 2.915], [6.485, 8.136, 2.798], [9.751, 4.17, 3.148], [5.728, 0.044, 5.622], [1.646, 8.78, 0.76], [7.391, 3.207, 2.358], [3.619, 4.215, 2.449], [3.775, 2.923, 5.318], [6.878, 10.628, 10.369], [8.524, 8.572, 5.417], [5.433, 0.954, 7.949], [3.275, 0.282, 4.259], [6.163, 0.341, 2.979], [0.679, 2.887, 0.742], [1.737, 2.617, 3.326], [6.574, 8.561, 7.999], [9.139, 1.197, 0.379], [9.104, 6.407, 0.584], [0.312, 9.388, 6.621], [1.223, 5.577, 10.614], [2.116, 3.328, 8.796], [7.041, 7.879, 0.08], [10.48, 7.462, 2.38], [7.456, 5.662, 8.098], [7.284, 3.001, 7.785], [1.036, 7.089, 5.461], [8.247, 0.491, 5.085], [5.991, 5.235, 3.069], [3.638, 4.097, 0.126], [3.686, 1.304, 10.509], [3.635, 6.726, 10.097], [2.668, 0.515, 7.519], [4.541, 3.613, 8.043], [4.398, 9.663, 1.385], [9.361, 6.036, 6.084], [1.91, 0.478, 1.727], [4.341, 9.307, 9.474], [0.38, 1.005, 5.655], [6.166, 2.452, 0.101], [6.89, 5.32, 5.692], [1.038, 9.558, 3.891], [8.727, 9.48, 3.03]], "Zr": [[2.826, 5.702, 1.275], [2.773, 9.2, 2.66], [0.241, 7.345, 0.253], [5.534, 3.94, 1.477], [10.49, 0.737, 7.777], [9.909, 9.962, 4.732], [7.173, 1.386, 6.52], [7.708, 4.486, 3.952], [2.279, 9.397, 9.129], [7.81, 1.934, 9.571], [4.989, 9.625, 7.468], [7.524, 7.203, 6.602], [10.56, 6.116, 3.968], [5.147, 4.351, 6.225], [0.146, 0.026, 0.784], [0.254, 3.829, 9.52]]}}, "structure_relaxed_by_dft": {"cubic_cell_side_angstrom": 10.61, "positions_angstrom": {"Hf": [[2.191, 9.939, 5.641], [5.002, 7.883, 0.356], [4.872, 1.476, 4.178], [9.211, 2.879, 1.532], [6.963, 9.552, 4.187], [3.57, 1.915, 8.541], [4.966, 6.977, 3.801], [5.417, 0.641, 0.91], [3.067, 6.971, 6.199], [7.738, 5.625, 9.983], [0.115, 7.088, 7.291], [2.581, 4.186, 4.286], [8.361, 7.725, 1.979], [10.557, 2.517, 4.379], [3.313, 5.151, 8.859], [2.518, 2.341, 1.438], [8.844, 4.262, 7.189], [8.075, 9.256, 9.301]], "N": [[3.157, 8.83, 7.184], [9.998, 2.7, 8.038], [8.403, 0.348, 8.01], [3.367, 8.291, 4.478], [3.984, 5.545, 5.002], [8.622, 3.776, 10.314], [3.916, 7.214, 2.046], [0.741, 0.183, 9.606]], "O": [[9.447, 8.976, 0.311], [6.262, 2.817, 5.041], [0.771, 4.238, 5.172], [0.919, 7.963, 9.005], [8.984, 7.855, 8.115], [8.434, 6.279, 3.455], [1.91, 5.983, 7.617], [8.775, 3.135, 5.449], [5.914, 8.098, 5.484], [5.966, 5.495, 0.246], [4.518, 6.064, 7.463], [10.038, 5.432, 8.508], [4.498, 2.025, 2.21], [1.574, 5.549, 2.982], [9.991, 1.383, 2.771], [6.48, 8.079, 2.822], [9.666, 4.095, 3.167], [5.826, 0.13, 5.566], [1.68, 8.711, 0.78], [7.327, 3.159, 2.325], [3.599, 4.183, 2.49], [3.787, 2.894, 5.358], [6.849, 10.597, 10.28], [8.475, 8.521, 5.392], [5.297, 0.946, 7.891], [3.307, 0.299, 4.253], [6.149, 0.335, 2.916], [0.657, 2.944, 0.779], [1.742, 2.571, 3.346], [6.591, 8.463, 8.061], [9.061, 1.212, 0.338], [9.123, 6.337, 0.591], [0.307, 9.304, 6.595], [1.252, 5.571, 10.543], [2.094, 3.369, 8.783], [7.078, 7.828, 0.096], [10.463, 7.416, 2.394], [7.433, 5.605, 8.037], [7.258, 3.004, 7.709], [1.055, 7.052, 5.436], [8.315, 0.512, 4.923], [5.953, 5.198, 3.032], [3.616, 4.084, 0.163], [3.615, 1.266, 10.422], [3.604, 6.723, 10.103], [2.379, 0.613, 7.509], [4.518, 3.626, 8.069], [4.41, 9.599, 1.388], [9.347, 5.998, 6.054], [1.91, 0.468, 1.722], [4.39, 9.258, 9.464], [0.411, 0.95, 5.594], [6.098, 2.45, 0.056], [6.816, 5.387, 5.619], [1.061, 9.535, 3.861], [8.734, 9.426, 2.995]], "Zr": [[2.792, 5.679, 1.329], [2.787, 9.156, 2.662], [0.252, 7.338, 0.236], [5.484, 3.938, 1.439], [10.55, 0.759, 7.783], [9.907, 9.848, 4.734], [7.307, 1.439, 6.383], [7.626, 4.407, 3.944], [2.296, 9.408, 9.189], [7.73, 1.936, 9.496], [5.076, 9.567, 7.426], [7.484, 7.186, 6.601], [10.499, 6.064, 3.987], [5.147, 4.337, 6.257], [0.063, 0.037, 0.929], [0.25, 3.853, 9.518]]}}, "run_times": ["melt and quench on the learned potential PET-MAD-S 1.6, 6 runs (98 to 103 atoms): 3,964 to 7,772 s each on 4 vCPUs (AMD EPYC, Intel Xeon).", "r²SCAN+rVV10 relaxation in VASP, 6 runs (98 to 103 atoms): 253 to 868 s each on 16 vCPUs (AMD EPYC, Intel Xeon).", "r²SCAN response to a field in VASP, 4 runs (98 to 103 atoms): 1,109 to 1,360 s each on 16 vCPUs (AMD EPYC, Intel Xeon).", "r²SCAN+rVV10 force constants in VASP, 4 runs (98 to 103 atoms): 480 to 916 s each on 16 vCPUs (AMD EPYC, Intel Xeon).", "r²SCAN+rVV10 elastic constants in VASP, 6 runs (98 to 103 atoms): 768 to 1,756 s each on 16 vCPUs (AMD EPYC, Intel Xeon).", "HSE06 levels in VASP, 4 runs (98 to 103 atoms): 182 to 345 s each on 16 vCPUs (AMD EPYC, Intel Xeon).", "r²SCAN optical spectrum in VASP, 4 runs (98 to 103 atoms): 581 to 946 s each on 16 vCPUs (AMD EPYC)."]}